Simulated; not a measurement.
{"formula": "Sc4C2Bi", "space_group": "R-3m", "property": "magnetic ground state among collinear orders", "method": {"name": "r²SCAN", "program": "dft", "known_error": "On metals with no moment on V to Ni or in an f shell in our tests, it told rightly whether a magnet has a net moment or is an antiferromagnet in 4 of 7, gave moments to 7 of 18 that have no magnetic order, and made weak magnets' moments several times too large. Its competing phases and elements may have used any of our builds. Put on one zero, their energies agreed within 0.13 meV per atom in nine of ten, but about one magnetic run in fifty ended in another state."}, "notes": ["The moments are spins alone, and a site's is that within a sphere whose radius is about 0.4 of its atom's shortest bond.", "A label such as Sc1 counts that element's sites, in the structure's order.", "The values leave out spin–orbit coupling."], "caution": "Some of these results are doubtful; see the notes after them.", "structure": {"cell": {"a": 3.4, "c": 38.888}, "sites": [["Sc", "6c", 0, 0, 0.1269], ["Sc", "6c", 0, 0, 0.2682], ["C", "6c", 0, 0, 0.428], ["Bi", "3a", 0, 0, 0]], "relaxed_in": "r²SCAN", "starting_structure": "a calculated one from the Alexandria database"}, "values": {"magnetic_order": "antiferromagnetic", "kind_of_order_is_decided_in_this_method": true, "net_moment_μB_per_formula_unit": 0.0, "site_moments_μB": {"Sc1": [0.12, -0.12], "Sc2": [0.03, -0.03]}, "list_of_orders": [{"order": "the ground state's order", "energy_meV_per_magnetic_atom": -46}, {"order": "parallel spins", "energy_meV_per_magnetic_atom": 0}, {"order": "no moments", "energy_meV_per_magnetic_atom": 7.3}]}, "ground_state": {"method": "r²SCAN", "program": "dft", "energy_above_hull_meV_per_atom": 61}, "notes_on_the_results": {"notes": ["By their coarse meshes of k-points, the list's energies can be several meV off.", "Spins are parallel out to 3.40 Å, and opposed in all of the Sc1–Sc1 pairs at 3.66 Å and in all at 5.00 Å. The spins form alternating (001) layers, 3.1 to 9.9 Å apart. Only some starts reach its moments, and DFT often gives such a metal moments that the real one lacks, so this one's may not be real.", "This is the lowest state found from six collinear starts. The list's distances and energies, per magnetic atom, are from rougher runs with fewer k-points, on the structure relaxed from parallel spins. With the two compared states relaxed and with the full k-points, this state lies 46 meV per magnetic atom below parallel spins. Most of the moment lies outside the spheres of the atoms that count as magnetic, so these energies aren't couplings between those atoms' spins. The atoms that count as magnetic here are half of the Sc."]}}